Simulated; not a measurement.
{"formula": "Sc4Au5Zn", "space_group": "P4/mmm", "property": "orbital make-up of the electronic states", "method": {"name": "r²SCAN, with Löwdin's projections of the states", "program": "our DFT code", "known_error": "In our tests on 61 crystals, our DFT code and VASP agreed within 0.05 eV on a centre and 1 point on a share nine times in ten, but another choice of orbitals often changes a share by 10 to 60% of itself, and typically moves a centre by 0.1 eV, or by 0.3 for an early metal's d and 0.7 for a metal's p."}, "notes": ["Our DFT code projects the states on free atoms' orbitals, made orthogonal by Löwdin's method, and our own script averages over energy, so counts and shares are approximate.", "A shell's centre is the mean energy of the middle 80% of its filled states, over all its element's atoms, and its marks are the means around their 10% and 90% points. Its count includes its share of the bonds, so a formally empty shell has one too.", "In our tests against measurement (in arXiv:1505.05245 and arXiv:2007.11150), r²SCAN put the d states of Zn and Cd 1.6 to 3.2 eV too high.", "Energies are from the Fermi level, and states are counted down to −12 eV, or −17 for Sc 3d and Zn 3d. A shell may have gaps between its marks, so its centre is a mean and needn't be a level. Weight in a distant band can pull a mark far out, and the centre too.", "Densities of states are of both spins, and are converged to about 5%, except beside narrow peaks and in dips. Those at the Fermi level are averaged over about 0.1 eV, so beside a steep edge they take in its tail.", "The rest of the states lies in shells that aren't named, such as most elements' outer s, or in no orbital, as between the atoms. Most metals' empty p shells aren't projected on, so their neighbours' counts and shares take in part of that weight.", "The d shell of Sc is wide enough to take in part of the neighbours' states, so its weight in the filled states and at the Fermi level can be too high.", "These states are calculated without spin–orbit coupling, which would split Au 5d."], "structure": {"cell": {"a": 3.361, "c": 16.492}, "sites": [["Sc", "2g", 0, 0, 0.1031], ["Sc", "2g", 0, 0, 0.3115], ["Au", "1c", 0.5, 0.5, 0], ["Au", "2h", 0.5, 0.5, 0.2053], ["Au", "2h", 0.5, 0.5, 0.4092], ["Zn", "1b", 0, 0, 0.5]], "relaxed_in": "r²SCAN", "starting_structure": "a calculated one from the Alexandria database"}, "values": {"filled_shells": {"Sc 3d": {"electrons_per_atom": 1.9, "centre_eV": -2.57, "lower_mark_eV": -5.9, "upper_mark_eV": -0.3}, "Au 5d": {"electrons_per_atom": 9.6, "centre_eV": -5.23, "lower_mark_eV": -6.2, "upper_mark_eV": -4.1}, "Zn 3d": {"electrons_per_atom": 10.0, "centre_eV": -7.82, "lower_mark_eV": -8.0, "upper_mark_eV": -6.9}}, "states_at_the_fermi_level_per_eV_per_atom": 0.48, "mean_states_per_eV_per_atom_in_ranges_from_the_fermi_level": {"−1.5 to 0 eV": 0.46, "−0.3 to 0 eV": 0.45, "0 to 0.3 eV": 0.62, "0 to 1.5 eV": 0.97}, "shares_at_the_fermi_level_percent": {"Sc 3d": 59, "Au 5d": 8, "the rest": 33}, "states_at_the_fermi_level_per_eV_per_atom_of_its_element": {"Sc 3d": 0.71, "Au 5d": 0.076, "Zn 3d": 0.005}}, "ground_state": {"method": "r²SCAN", "program": "our DFT code", "energy_above_hull_meV_per_atom": 53, "magnetic_order": "none"}, "notes_on_the_results": {"notes": ["Within 1.5 eV of the Fermi level the density of states, per eV and atom and averaged over about 0.1 eV, is highest (1.27) at +1.30 eV. Within 1.5 eV of the Fermi level it is lowest (0.32) at the lower end of that range."]}, "run_times": {"this_property": ["Our DFT code, r²SCAN single point with density of states (10 atoms, 363 k-points, 1,600-point k-mesh for the density of states): 13 s on 16 vCPUs (AMD EPYC)."]}}